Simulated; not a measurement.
{"property": "core-level binding energies and their shifts (XPS)", "surface": "bare cubic TaN(100), distorted", "species": "N2H4 (hydrazine), adsorbed whole. 2 of its N are each bonded to 1 Ta of the surface.", "slab": "The slab was cut from the bulk crystal, with 3 atomic layers. The lowest is held at the bulk's places. The best arrangements from annealing with the learned potential PET-MAD-S were at most 0.01 eV lower in DFT. Here its cell has 48 Ta, 50 N and 4 H in all, on 1.54 nm², which makes 0.65 of the added species per nm². Real cubic TaN has vacancies. This perfect, thin slab distorts, which lifts one top N in four and lowers the energy by about 0.17 eV for each top Ta. That pattern is this cell's, not a measured one, and an adsorbate can change it. The clean face is metastable, as a rearranged form of a slab of 64 atoms lies about 0.9 eV lower in r²SCAN+rVV10.", "definition": "A binding energy is the energy that takes one electron out of that atom's core shell, with the other electrons relaxed and the nuclei held, as in the main line of an X-ray photoelectron spectrum (XPS). It counts from the Fermi level. For a shift from a gas, the clean face's work function is added. A shift is this line less the other, so that a positive one is a higher binding energy. Its initial-state part is the change in the depth of the shell's Kohn–Sham level without a hole, and its final-state part is the rest, which is negative where the hole is better screened. Satellites, multiplets and vibrations are left out.", "method": "Plane-wave PAW DFT in VASP 6.6.1, in r²SCAN, RPBE and PBEsol, all on that one structure, with a cutoff of 450 eV, real-space projectors, Gaussian smearing of 0.15 eV, a Γ-centred 3×3 mesh, and the Coulomb kernel cut off across the vacuum. The PAW files are Ta_pv, N_GW and H. Each energy is the difference of two self-consistent total energies, with and without the hole (ΔSCF). The hole is spherical and has no spin, and the rest of the core is frozen. The runs have no spin. The electron goes to the Fermi level. Our own classical correction, for a charge and its mirror image with the calculated dipole, takes out the repulsion of the hole's periodic images. Charges are Bader's, from critic2, and count the hole's own. They're only a rough guide to a shift, since a hole makes its atom's basin swell, and the border between two atoms of one element moves easily. So a species' gain of Bader electrons overstates what the hole draws from the slab, most of all where its atom is bonded to the surface. A bond here is a distance within about 0.4 Å of the sum of two covalent radii.", "scale": "The calculation gives only differences, so each functional is made to match one measured line of each element, which no shift depends on: N 1s at 405.52 eV in NH3 gas (as given by Jana and Herbert, 2023); Ta 4f7/2 at 21.6 eV from the Fermi level in tantalum (as given by the X-Ray Data Booklet).", "known_errors": "Our lab check was on faces of metals, clean and with atoms or small molecules. r²SCAN missed 19 measured shifts of the substrate's own top atoms by 0.07 eV on average, or 20% of their mean size (RPBE by 0.06 eV and PBEsol by 0.06 eV), and by 0.1 at most, and had the right sign in 15 of the 15 of 0.2 eV or more. It missed 34 binding energies by 0.20 eV on average, or 0.05% (RPBE by 0.26 eV and PBEsol by 0.27 eV), and by 0.7 at most. In a change of those from one species or surface to another it missed by 0.29 eV, or 23% of the changes' mean size. That met our own marks. It had no case like this one, with such a species on this sort of substrate, so these values' errors may be larger. The scale of Ta is set in a metallic crystal, and carries over to other materials less well. On such scales r²SCAN's binding energies of gases were off from measurements by -0.1 to +0.1 eV for Sn, -1.2 to -0.3 eV for Ti, -1.1 to -0.3 eV for Cr, +0.3 to +0.4 eV for Fe and +0.2 to +0.9 eV for Co (at most 0.3%), and no other element was tested. A distance between such a line and another element's has that error too, and shifts between like compounds should be surer. On the molecules by which we chose the PAW files, r²SCAN's shifts differed on average from those of all-electron PySCF, whose whole core relaxes, by 0.04 eV for N (1%; 8 molecules; 0.02 eV in the final-state part alone) and 0.19 eV for Ta (6%; 3 molecules; 0.07 eV in the final-state part alone). In tests on Al, Cu or Ru, a line moved by 0.02 eV on average and 0.07 at most with the holes twice as far apart, at the same coverage (6 holes, in PBEsol); by 0.01 eV on average and 0.02 at most with a finer k-mesh (6 holes, in PBEsol); by 0.04 eV on average and 0.14 at most with a cutoff of 600 eV and exact projectors (6 holes, in r²SCAN). At the top of a tall species the holes' distance moved one by 0.11 eV. No thicker slab of a metal was tested. No shift of a surface species from a free molecule was checked against measurements, and such a one also has the error of the face's vacuum level. The lines are for this coverage, and include the field of the species in the other cells. In three PBEsol tests outside metals, a quarter of the coverage moved a line by 0.14 to 0.37 eV, or 14 to 27% of the species' change to the vacuum level. A line also depends on its structure: bonds 0.02 Å shorter moved one molecule's Hf 4f by 0.22 eV.", "substrate": {"about": "Its own lines are of a hole in a supercell of 128 atoms of the bulk crystal, at the slab's calculated lattice. The scales' crystals have lattices of their own, so even a pure metal's line can differ a little from the one that sets its scale.", "doubt": "Ta's levels in the clean slab's middle lie 0.8 eV higher than the bulk's, from the Fermi level in r²SCAN. So the slab is probably too thin, or too distorted, and its lines and shifts may be off by as much.", "binding_energy_eV": {"Ta 4f7/2": {"r²SCAN": 24.02, "RPBE": 23.92, "PBEsol": 23.89}, "N 1s": {"r²SCAN": 398.42, "RPBE": 398.45, "PBEsol": 398.64}}, "clean_face's_work_function_eV": {"r²SCAN": 3.28, "RPBE": 3.18, "PBEsol": 3.49}, "work_function_with_the_species_in_r²SCAN_eV": 2.53}, "lines": [{"line": "N 1s", "atom": "N1", "which_is": "N in N2H4, bonded to 2 H and N, and to Ta of the surface", "atoms_like_it_with_itself": 2, "bond_lengths_ang": {"H": [1.02, 1.02], "N": [1.47], "surface Ta": [2.36]}, "height_over_the_clean_face's_outermost_heavy_atom_ang": 1.6, "binding_energy_eV": {"r²SCAN": 401.87, "RPBE": 401.7, "PBEsol": 401.76}, "shifts": [{"from": "the substrate's own line", "eV": {"r²SCAN": 3.45, "RPBE": 3.25, "PBEsol": 3.12}, "initial-state_part_in_r²SCAN_eV": 2.25, "final-state_part_in_r²SCAN_eV": 1.2}, {"from": "free N2H4's N bonded to 2 H and N", "eV": {"r²SCAN": -0.81, "RPBE": -1.05, "PBEsol": -0.76}, "initial-state_part_in_r²SCAN_eV": 3.02, "final-state_part_in_r²SCAN_eV": -3.83}], "in_r²SCAN": {"bader_charge_without_and_with_the_hole_e": [-0.85, -1.12], "species'_gain_of_bader_electrons_with_the_hole": 0.92, "correction_for_the_hole's_images_already_included_eV": 0.0}}, {"line": "Ta 4f7/2", "atom": "Ta2", "which_is": "surface Ta bonded to 5 N, and to N of the species", "atoms_like_it_with_itself": 2, "bond_lengths_ang": {"N": [2.2, 2.2, 2.23, 2.23, 2.35], "species N": [2.36]}, "height_over_the_clean_face's_outermost_heavy_atom_ang": -0.6, "binding_energy_eV": {"r²SCAN": 23.78, "RPBE": 23.66, "PBEsol": 23.63}, "shifts": [{"from": "the substrate's own line", "eV": {"r²SCAN": -0.24, "RPBE": -0.26, "PBEsol": -0.26}, "initial-state_part_in_r²SCAN_eV": -0.34, "final-state_part_in_r²SCAN_eV": 0.1}], "in_r²SCAN": {"bader_charge_without_and_with_the_hole_e": [1.82, 1.34], "correction_for_the_hole's_images_already_included_eV": 0.0}}], "agreement_of_the_functionals": {"shifts_whose_sign_they_agree_on": 3, "shifts_whose_sign_they_disagree_on": 0, "their_mean_span": "0.21 eV, or 14% of the shifts' mean size"}, "clean_face's_top_atoms'_binding_energies_in_r²SCAN_eV": ["N bonded to 5 Ta, 0.0 Å deep: 397.65", "Ta bonded to 5 N, 0.7 Å deep: 23.85", "N bonded to 5 Ta, 0.6 Å deep: 397.33"], "structure": {"about": "In Å, with z along the outward normal. The atoms with lines are numbered, and the rest of the species and the slab's nearest atoms follow.", "cell_ang": [[12.409, 0.0, 0.0], [0.0, 12.409, 0.0], [0.0, 0.0, 18.0]], "atoms": ["N1 0.00 0.00 0.00", "Ta2 0.31 -0.72 -2.23", "N 0.31 1.43 0.02", "H 0.41 -0.46 0.81", "H -1.02 -0.07 0.06", "H 1.31 1.50 0.24", "H -0.22 1.89 0.76", "N 0.22 -1.02 -4.41", "N 1.95 0.71 -1.94", "N 1.74 -2.40 -1.90", "N -1.39 0.71 -2.20", "N -1.34 -2.39 -2.14", "Ta 0.30 2.14 -2.23", "Ta 1.61 0.71 -4.22", "Ta -1.18 0.71 -4.37", "Ta 3.28 -0.92 -2.29", "Ta 1.91 -2.39 -4.27", "N 1.74 3.81 -1.89", "Ta -3.02 -0.96 -2.26", "Ta -1.48 -2.39 -4.38", "Ta 0.35 -4.06 -2.25", "Ta 3.30 2.34 -2.29"]}, "run_times": ["the ground state of a slab in VASP, in PBEsol and then RPBE and then r²SCAN (102 atoms): 1,873 s on 16 vCPUs (AMD EPYC).", "a core hole of a slab in VASP, in PBEsol and then RPBE and then r²SCAN, 2 runs (102 atoms): 1,633 to 2,857 s each on 16 vCPUs (AMD EPYC)."]}